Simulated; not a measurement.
{"formula": "Ir2PtZn4", "space_group": "Cmmm", "property": "electric field gradients and quadrupole couplings", "method": {"name": "r²SCAN", "program": "dft", "known_error": "These runs use's own PAW data, which differ from the ground state's."}, "notes": ["The gradients are for atoms at rest. Vzz is the tensor's principal value of largest size. A coupling is the size of eQVzz/h, for the isotope's tabulated quadrupole moment Q (Stone, IAEA, INDC(NDS)-0833, 2021). A site's number counts its element's sites in the structure's order.", "Spin–orbit coupling is left out, which can move the gradients at and beside Ir and Pt. In our tests it moved some heavy elements' by next to nothing, and Bi's in Bi₂Se₃ by over half.", "We haven't compared a gradient at Pt with measurement, so the known error doesn't cover it."], "caution": "Some of these results are doubtful; see the notes after them.", "structure": {"cell": {"a": 5.878, "b": 8.459, "c": 4.223}, "sites": [["Ir", "4i", 0, 0.2657, 0], ["Pt", "2c", 0.5, 0, 0.5], ["Zn", "4f", 0.25, 0.25, 0.5], ["Zn", "4g", 0.2169, 0, 0]], "relaxed_in": "r²SCAN", "starting_structure": "a calculated one from the Alexandria database"}, "values": {"sites": {"Ir": {"Vzz_1e21_V_per_m2": -9.37, "asymmetry": 0.75, "Vzz_axis": "along a", "isotope": "191Ir", "quadrupole_coupling_size_MHz": 185, "highest_NQR_line_MHz": 101}, "Pt": {"Vzz_1e21_V_per_m2": 19.1, "asymmetry": 0.39}, "Zn1": {"Vzz_1e21_V_per_m2": 8.51, "asymmetry": 0.27, "isotope": "67Zn", "quadrupole_coupling_size_MHz": 25.1, "highest_NQR_line_MHz": 7.43}, "Zn2": {"Vzz_1e21_V_per_m2": 7.25, "asymmetry": 0.51, "isotope": "67Zn", "quadrupole_coupling_size_MHz": 21.4, "highest_NQR_line_MHz": 6.14}}}, "ground_state": {"method": "r²SCAN", "program": "dft", "energy_above_hull_meV_per_atom": 44, "magnetic_order": "none"}, "notes_on_the_results": {"notes": ["By Löwdin's projections in the DFT code, Ir's d orbitals hold 8.53 electrons, and dxy + dx²−y² − (dxz + dyz)/2 − dz² is +0.15, with z along the axis of Vzz. These counts move charge from anions to cations, so they compare only between sites with like neighbours, and to about 0.03 electron. A positive imbalance makes Vzz more positive, but uneven p orbitals, which aren't counted, often outweigh it.", "The gradient at Pt is what is left of large parts that cancel.", "The gradient at Ir is less sure than the known error says.", "At Pt, Zn1 and Zn2, a coarser mesh of k-points may change the gradient by up to a quarter, or by 0.04 × 10²¹ V/m² where it is small."]}, "run_times": {"this_property": ["r²SCAN single point with electric field gradients (7 atoms, 3,920 k-points): 1.7 min on 4 vCPUs (Intel Xeon).", "r²SCAN single point with electric field gradients on a coarser k-mesh as a check (7 atoms, 1,936 k-points): 60 s on 4 vCPUs (Intel Xeon).", "r²SCAN single point (7 atoms, 900 k-points): 28 s on 4 vCPUs (AMD EPYC).", "Together these used 13 vCPU-minutes."]}}